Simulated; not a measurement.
{"what": "Decomposition of CH3C(CH3)C(CH3)CH3 in the gas", "formula": "C6H12", "abbreviations": {"dmbd": "2,3-dimethylbutadiene, C6H10"}, "about": "The first step by which one uncharged molecule falls into two, in the gas, which competes with atomic layer deposition. Routes of several steps, chains of radicals, reactions between molecules and those on surfaces weren't searched, and any of them can be far faster. The molecule is a precursor, a co-reactant or a possible by-product of a cycle that deposits a conductor, and may never have been made. Formulas show which atoms are joined, and no multiple bonds.", "method": {"program": "Our DFT code, in Gaussian basis sets, with all electrons and scalar relativity (X2C), but for the values that are marked as in plane waves.", "search": "The learned potential OrbMol-v2 searched each species' shapes, conformers and spins. It also ranked the breaking of every bond outside a ring, and the usual eliminations, in which an atom or group moves through a ring of up to six to another that then leaves. It sought the saddles of up to six with low products. DFT followed the loss of each ligand from a metal, and what the potential found likeliest of the rest. Retro-ene steps, those that break two bonds of a ring, and most within one alkyl group weren't searched.", "structures": "The lowest few forms of each low spin, and the saddles, were relaxed in PBE0-D3(BJ), which also gave the harmonic vibrations. That used x2c-TZVPPall on C and H, and the energies' basis on other atoms.", "energies": "Single points on those structures, each with a search for lower electronic states, in x2c-TZVPPall (quadruple zeta from K on) with added diffuse functions, and with no counterpoise correction. Open shells are unrestricted, and so is a singlet where that lowers it. Each species has the spin that is lowest in ωB97M-V, which is the main method, and a saddle has the molecule's. ωB97M(2) is a double hybrid, which can fail badly for a partly filled d shell.", "CCSD(T)": "On restricted Hartree–Fock orbitals, in x2c-TZVPPall, plus MP2's change on going to x2c-QZVPPall with added diffuse functions. Hf to Hg instead have cc-pwCVTZ-PP and cc-pwCVQZ-PP, with core potentials. The valence is correlated, with any shells just under it. It isn't extrapolated to a complete basis.", "ωB97M-V in PySCF": "A repeat in a second code, PySCF, on the same structures, in def2-TZVPPD, which has core potentials beyond Kr and otherwise no relativity.", "plane_waves": "Four functionals that are used on metals' surfaces are shown for comparison, and enter no rate. They are PAW single points on the same structures and spins, with 10 Å or more between periodic images, and cutoffs centred on 510 or 570 eV. RPBE has no dispersion, and optB88-vdW is close kin to rev-vdW-DF2, so their agreement shows little.", "thermal_terms": "An ideal gas of rigid rotors with unscaled harmonic vibrations, in one conformer. The entropy of modes under about 100 cm⁻¹ is damped by Grimme's formula. All the methods share these terms, and the spin–orbit shift.", "charges_and_bond_orders": "Intrinsic charges come from our DFT code's own form of intrinsic atomic orbitals, and bond orders are Wiberg–Mayer indices in similar orbitals.", "rates": "A channel with a saddle has transition-state theory's rate, with no tunnelling. One without is a rough ceiling, as no path was calculated: the equilibrium constant, times the rate at which its products would rejoin at every collision of hard spheres 5 Å across. That ceiling and kT/h cap every channel. A barrier to rejoining, a change of spin or the need to line up can make the real rate lower by powers of ten. Each is then slowed to 100 Pa of N2 by Lindemann and Hinshelwood's formula, with strong collisions and harmonic states. They're forward rates alone, and an error of 10 kJ/mol changes one 8-fold at 300 °C. The shared entropies' error can be tenfold too, and isn't in the spread."}, "check_against_measurements": "A check on 9 measured activation energies (of β-hydride elimination from alkyls of B, Al and Ga, and of the decay of SiH4, Si2H6 and GeH4) missed its marks, as only 5 gave a saddle in PBE0. With ωB97M-V added for such saddles, 9 of the same cases give one, and ωB97M-V is off by a mean of 10 kJ/mol (6.3%), and most on Si2H6, whose saddle lies under its products. Its changes between like molecules are 83% off, and too few are clear for a verdict. On 36 measured main-group bond enthalpies (nearly all to H, halogens or alkyls, and none of them to Ga or In), ωB97M-V is off by a mean of 10 kJ/mol (3.1%), and passes the marks that were set beforehand. Those had too few cases like this molecule's fastest channel to check it. Against 5 measured rates of silanes' and aluminium alkyls' eliminations at high pressure, the rates were off by a mean factor of 18.1 in ωB97M-V, 19.8 in PBE0-D3(BJ) and 86.0 in r²SCAN-D4. As free-energy barriers, in ωB97M-V, 8 differences between them of over 0.2 eV (0.68 on average) were 29% off, and 100% had the right sign. So ωB97M-V missed our pass mark (tenfold, with differences under 50% off and 85% right in sign). No transition metal's rate was checked, nor the slowing at low pressure.", "searched": {"starts_of_the_molecule": 24, "channels_ranked_by_the_learned_potential": 4, "saddles_sought": 1, "saddles_that_it_found": 1}, "doubts": ["A molecule with a ring or a multiple bond often falls apart fastest by a shift of hydrogen, a retro-ene step or its ring's opening, which the total lacks."], "channels": [{"reaction": "CH3C(CH3)C(CH3)CH3 → dmbd + H2", "how": "H moves from C to H through a ring of 6 atoms, and the bond between that H and C breaks", "products_less_the_molecule": {"enthalpy_at_298_K_kJ_per_mol": {"ωB97M-V": 116.6, "PBE0-D3(BJ)": 128.9, "r²SCAN-D4": 114.4, "ωB97M(2)": 116.4, "CCSD(T)": 109.6, "ωB97M-V in PySCF": 117.2}, "agreement": "They agree on its sign, and span 19 kJ/mol, or 17% of ωB97M-V's.", "the_same_in_plane_waves": {"rev-vdW-DF2": 102.1, "r²SCAN+rVV10": 115.3, "optB88-vdW": 97.9, "RPBE": 97.8}, "PBE0-D3(BJ)_entropy_at_298_K_and_1_bar_J_per_mol_K": 103}, "saddle": {"notes": "It's the lowest of 16 tries with the learned potential, refined in PBE0-D3(BJ). Only the potential's own saddle, which lies close by, was followed downhill to both sides.", "over_the_molecule": {"enthalpy_at_298_K_kJ_per_mol": {"ωB97M-V": 262.2, "PBE0-D3(BJ)": 247.6, "r²SCAN-D4": 231.7, "ωB97M(2)": 266.0, "CCSD(T)": 261.6, "ωB97M-V in PySCF": 262.4}, "agreement": "They agree on its sign, and span 34 kJ/mol, or 13% of ωB97M-V's.", "the_same_in_plane_waves": {"rev-vdW-DF2": 218.2, "r²SCAN+rVV10": 232.6, "optB88-vdW": 220.6, "RPBE": 228.1}, "PBE0-D3(BJ)_entropy_at_298_K_and_1_bar_J_per_mol_K": -17}, "in_PBE0-D3(BJ)": {"imaginary_wavenumber_cm⁻¹": 1176, "breaking": [{"bond": "C–H", "length_Å": 1.631, "PBE0_order": 0.32}, {"bond": "C–H", "length_Å": 1.631, "PBE0_order": 0.32}], "forming": [{"bond": "H–H", "length_Å": 0.91, "PBE0_order": 0.58}], "atoms_Å": "C 0.000 0.000 0.000; H 0.597 -1.215 -0.909; H 1.048 0.122 0.247; H -0.619 -0.324 0.830; C -0.581 0.711 -1.037; C -2.057 0.980 -1.023; H -2.584 0.432 -1.809; H -2.496 0.706 -0.064; H -2.262 2.041 -1.189; C 0.152 0.898 -2.224; C -0.549 1.367 -3.465; H 0.129 1.378 -4.318; H -0.935 2.381 -3.337; H -1.406 0.735 -3.718; C 1.427 0.365 -2.312; H 1.071 -1.094 -1.676; H 2.107 0.393 -1.470; H 1.917 0.325 -3.279"}}, "forward_rate_at_300_°C": {"log10_per_s_in_100_Pa_of_N2": {"ωB97M-V": -11.5, "PBE0-D3(BJ)": -10.2, "r²SCAN-D4": -8.8, "ωB97M(2)": -11.9, "CCSD(T)": -11.5}, "in_ωB97M-V": {"at_high_pressure": {"log10_per_s": -11.5, "Arrhenius_energy_kJ_per_mol": 270, "log10_of_the_prefactor_per_s": 13.1}, "log10_of_the_share_of_10_Pa_of_this_reactant_that_this_step_alone_would_split_at_equilibrium": -0.5}}}, {"reaction": "CH3C(CH3)C(CH3)CH3 → CH3C(CH2)C(CH3)CH3 + H", "how": "a covalent bond breaks", "products_less_the_molecule": {"enthalpy_at_298_K_kJ_per_mol": {"ωB97M-V": 354.9, "PBE0-D3(BJ)": 340.9, "r²SCAN-D4": 330.8, "ωB97M(2)": 360.3, "CCSD(T)": 358.8, "ωB97M-V in PySCF": 355.1}, "agreement": "They agree on its sign, and span 29 kJ/mol, or 8% of ωB97M-V's.", "the_same_in_plane_waves": {"rev-vdW-DF2": 348.7, "r²SCAN+rVV10": 331.0, "optB88-vdW": 344.7, "RPBE": 328.1}, "PBE0-D3(BJ)_entropy_at_298_K_and_1_bar_J_per_mol_K": 122}, "ceiling_on_the_forward_rate_at_300_°C": {"log10_per_s_in_100_Pa_of_N2": {"ωB97M-V": -15.2, "PBE0-D3(BJ)": -14.0, "r²SCAN-D4": -13.0, "ωB97M(2)": -15.7, "CCSD(T)": -15.6}, "in_ωB97M-V": {"at_high_pressure": {"log10_per_s": -15.2, "Arrhenius_energy_kJ_per_mol": 358, "log10_of_the_prefactor_per_s": 17.4}, "log10_of_the_share_of_10_Pa_of_this_reactant_that_this_step_alone_would_split_at_equilibrium": -10.9}}}, {"reaction": "CH3C(CH3)C(CH3)CH3 → CH3C(CH3)CCH3 + CH3", "how": "a covalent bond breaks", "products_less_the_molecule": {"enthalpy_at_298_K_kJ_per_mol": {"ωB97M-V": 405.3, "PBE0-D3(BJ)": 393.7, "r²SCAN-D4": 365.5, "ωB97M(2)": 409.7, "CCSD(T)": 400.4, "ωB97M-V in PySCF": 405.5}, "agreement": "They agree on its sign, and span 44 kJ/mol, or 11% of ωB97M-V's.", "the_same_in_plane_waves": {"rev-vdW-DF2": 392.6, "r²SCAN+rVV10": 367.3, "optB88-vdW": 384.3, "RPBE": 351.3}, "PBE0-D3(BJ)_entropy_at_298_K_and_1_bar_J_per_mol_K": 177}, "ceiling_on_the_forward_rate_at_300_°C": {"log10_per_s_in_100_Pa_of_N2": {"ωB97M-V": -17.4, "PBE0-D3(BJ)": -16.3, "r²SCAN-D4": -13.8, "ωB97M(2)": -17.8, "CCSD(T)": -17.0}, "in_ωB97M-V": {"at_high_pressure": {"log10_per_s": -17.4, "Arrhenius_energy_kJ_per_mol": 408, "log10_of_the_prefactor_per_s": 19.8}, "log10_of_the_share_of_10_Pa_of_this_reactant_that_this_step_alone_would_split_at_equilibrium": -11.7}}}], "these_channels_together": {"conditions": "10 Pa of the vapour in 100 Pa of N2. In ωB97M-V at 300 °C the fastest is CH3C(CH3)C(CH3)CH3 → dmbd + H2, which has the rate of its saddle. It's for single molecules, with no oligomer counted.", "fastest_of_them_at_300_°C": "the same in every method", "log10_of_the_forward_rate_per_s": {"100 °C": {"ωB97M-V": -24.6, "PBE0-D3(BJ)": -22.6, "r²SCAN-D4": -20.4, "ωB97M(2)": -25.2, "CCSD(T)": -24.6}, "200 °C": {"ωB97M-V": -16.7, "PBE0-D3(BJ)": -15.1, "r²SCAN-D4": -13.4, "ωB97M(2)": -17.1, "CCSD(T)": -16.7}, "300 °C": {"ωB97M-V": -11.5, "PBE0-D3(BJ)": -10.2, "r²SCAN-D4": -8.8, "ωB97M(2)": -11.9, "CCSD(T)": -11.5}, "400 °C": {"ωB97M-V": -7.9, "PBE0-D3(BJ)": -6.7, "r²SCAN-D4": -5.5, "ωB97M(2)": -8.2, "CCSD(T)": -7.8}}, "spread_across_methods_in_powers_of_ten": {"100 °C": 4.8, "200 °C": 3.8, "300 °C": 3.1, "400 °C": 2.7}, "°C_at_which_the_forward_rate_reaches_0.01_per_s": {"ωB97M-V": 650, "PBE0-D3(BJ)": 605, "r²SCAN-D4": 555, "ωB97M(2)": 660, "CCSD(T)": 645}, "°C_at_which_CH3C(CH3)C(CH3)CH3 → dmbd + H2_alone_would_split_1%_of_10_Pa_of_its_reactant_at_equilibrium": {"ωB97M-V": 175, "PBE0-D3(BJ)": 220, "r²SCAN-D4": 170, "ωB97M(2)": 175, "CCSD(T)": 150}}, "species": [{"species": "CH3C(CH3)C(CH3)CH3", "spin_in_ωB97M-V": "singlet", "in_PBE0-D3(BJ)": {"bond_lengths_Å": {"C–H": [1.09], "C–C": [1.34, 1.5]}, "dipole_moment_D": 0.0, "highest_filled_level_eV": -6.35, "orbital_gap_eV": 6.18, "zero_point_energy_kJ_per_mol": 429.6, "entropy_at_298_K_J_per_mol_K": 357, "atoms_Å": "C 0.000 0.000 0.000; H 1.014 -0.373 -0.115; H -0.016 0.662 0.872; H -0.642 -0.851 0.251; C -0.535 0.715 -1.205; C -1.938 1.195 -0.982; H -2.368 1.726 -1.826; H -2.595 0.351 -0.748; H -1.976 1.862 -0.114; C 0.155 0.902 -2.339; C -0.381 1.615 -3.544; H -0.354 0.955 -4.417; H 0.254 2.473 -3.790; H -1.399 1.978 -3.434; C 1.558 0.423 -2.561; H 1.993 -0.097 -1.712; H 2.212 1.267 -2.805; H 1.597 -0.252 -3.422"}}, {"species": "CH3C(CH2)C(CH3)CH3", "spin_in_ωB97M-V": "doublet", "in_PBE0-D3(BJ)": {"bond_lengths_Å": {"C–H": [1.08, 1.09, 1.1], "C–C": [1.37, 1.4, 1.49, 1.51]}, "atoms_Å": "C 0.000 0.000 0.000; H -0.109 -0.926 -0.547; H 0.287 0.876 -0.567; C -0.214 0.078 1.355; C -0.039 1.413 2.031; H -0.963 1.747 2.510; H 0.732 1.376 2.803; H 0.252 2.172 1.306; C -0.588 -1.045 2.108; C -0.768 -2.379 1.461; H -1.047 -3.137 2.194; H 0.148 -2.717 0.965; H -1.549 -2.356 0.694; C -0.830 -0.988 3.576; H -0.690 0.004 4.000; H -1.850 -1.315 3.814; H -0.164 -1.679 4.107"}}, {"species": "H", "spin_in_ωB97M-V": "doublet"}, {"species": "CH3", "spin_in_ωB97M-V": "doublet", "in_PBE0-D3(BJ)": {"bond_lengths_Å": {"C–H": [1.08]}, "atoms_Å": "C 0.000 0.000 0.000; H 0.208 0.568 0.894; H -0.318 -1.029 0.076; H 0.110 0.460 -0.970"}}, {"species": "CH3C(CH3)CCH3", "spin_in_ωB97M-V": "doublet", "in_PBE0-D3(BJ)": {"bond_lengths_Å": {"C–H": [1.09, 1.1], "C–C": [1.31, 1.46, 1.5, 1.51]}, "atoms_Å": "C 0.000 0.000 0.000; H -0.574 -0.464 0.806; H 0.195 1.042 0.291; H 0.964 -0.512 -0.051; C -0.712 -0.073 -1.273; C -1.209 0.700 -2.209; C -1.902 0.146 -3.418; H -2.931 0.517 -3.477; H -1.927 -0.942 -3.400; H -1.397 0.468 -4.334; C -1.125 2.204 -2.142; H -0.614 2.551 -1.245; H -0.592 2.595 -3.013; H -2.127 2.643 -2.157"}}, {"species": "dmbd", "spin_in_ωB97M-V": "singlet", "in_PBE0-D3(BJ)": {"bond_lengths_Å": {"C–H": [1.08, 1.09], "C–C": [1.34, 1.47, 1.5]}, "atoms_Å": "C 0.000 0.000 0.000; H 1.030 0.186 0.273; H -0.170 -0.546 -0.920; C -1.025 0.416 0.749; C -2.434 0.131 0.325; H -2.962 -0.460 1.077; H -3.000 1.055 0.185; H -2.448 -0.422 -0.613; C -0.808 1.158 2.001; C -1.833 1.574 2.750; H -1.663 2.120 3.670; H -2.863 1.387 2.478; C 0.601 1.443 2.426; H 1.129 2.033 1.673; H 1.167 0.518 2.565; H 0.615 1.995 3.364"}}, {"species": "H2", "spin_in_ωB97M-V": "singlet", "in_PBE0-D3(BJ)": {"bond_lengths_Å": {"H–H": [0.74]}, "atoms_Å": "H 0.000 0.000 0.000; H -0.017 0.678 -0.309"}}], "relaxed_again_in_plane_waves": {"method": "From the same search, relaxed in rev-vdW-DF2 with the spin held, and with vibrations by finite differences. Its entropy is harmonic, at 1 bar, with softer modes raised to 50 cm⁻¹.", "species": [{"species": "CH3C(CH3)C(CH3)CH3", "in_rev-vdW-DF2": {"spin": "singlet", "entropy_at_298_K_J_per_mol_K": 367, "wavenumbers_cm⁻¹_(imaginary_as_negative)": "26 85 116 151 154 326 332 406 407 481 499 679 881 919 922 945 984 1018 1055 1064 1136 1158 1244 1353 1360 1363 1379 1418 1422 1426 1439 1444 1446 1450 1453 1677 2917 2919 2922 2926 2954 2954 2955 2956 3044 3044 3062 3062"}}]}, "run_times": ["search over shapes, conformers and spins, with the learned potential OrbMol-v2, 6 runs (2 to 18 atoms): 13 to 85 s each on 4 vCPUs (AMD EPYC, Intel Xeon).", "rev-vdW-DF2 relaxations and vibrations in plane waves, in our DFT code (18 atoms): 921 s on 8 vCPUs (AMD EPYC).", "single points in four functionals in plane waves, in our DFT code, 9 runs (1 to 18 atoms): 44 to 167 s each on 8 vCPUs (AMD EPYC).", "PBE0-D3(BJ) relaxations and vibrations, in our DFT code, 2 runs (17 to 18 atoms): 37 to 61 s each on 8 vCPUs (AMD EPYC).", "single points in four functionals, with PBE0's charges and bond orders, in our DFT code, 3 runs (17 to 18 atoms): 49 to 59 s each on 8 vCPUs (AMD EPYC).", "survey of the ways to fall apart, with the learned potential OrbMol-v2 (18 atoms): 41 s on 4 vCPUs (Intel Xeon).", "CCSD(T) in a triple-zeta basis, and MP2 in a quadruple-zeta one, in our DFT code, 5 runs (14 to 18 atoms): 42 to 496 s each on 16 vCPUs (AMD EPYC).", "PBE0-D3(BJ) relaxations and vibrations, in our DFT code, 5 runs (1 to 16 atoms): 3 to 99 s each on 4 vCPUs (AMD EPYC).", "single points in four functionals, with PBE0's charges and bond orders, in our DFT code, 5 runs (1 to 16 atoms): 4 to 65 s each on 4 vCPUs (AMD EPYC).", "CCSD(T) in a triple-zeta basis, and MP2 in a quadruple-zeta one, in our DFT code, 3 runs (1 to 4 atoms): 2 to 4 s each on 4 vCPUs (AMD EPYC).", "search for a saddle point, with the learned potential OrbMol-v2 (18 atoms): 124 s on 4 vCPUs (AMD EPYC).", "PBE0-D3(BJ) saddle search and vibrations, in our DFT code (18 atoms): 73 s on 8 vCPUs (AMD EPYC)."]}